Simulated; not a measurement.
{"formula": "C12H8Cl2N2O5", "space_group": "P-1", "property": "orbital make-up of the electronic states", "method": {"name": "r²SCAN+rVV10, with Löwdin's projections of the states", "program": "our DFT code", "known_error": "In our tests on 61 crystals, our DFT code and VASP agreed within 0.05 eV on a centre and 1 point on a share nine times in ten, but another choice of orbitals often changes a share by 10 to 60% of itself, and typically moves a centre by 0.1 eV, or by 0.3 for an early metal's d and 0.7 for a metal's p."}, "notes": ["Our DFT code projects the states on free atoms' orbitals, made orthogonal by Löwdin's method, and our own script averages over energy, so counts and shares are approximate.", "A shell's centre is the mean energy of the middle 80% of its filled states, over all its element's atoms, and its marks are the means around their 10% and 90% points. Its count includes its share of the bonds, so a formally empty shell has one too.", "Energies are from the valence-band top, and states are counted down to −12 eV. A shell may have gaps between its marks, so its centre is a mean and needn't be a level. Weight in a distant band can pull a mark far out, and the centre too.", "The shares of the highest filled and the lowest empty state are means over any states that are degenerate with them. Those within 0.3 eV can differ, since a flatter band nearby can outweigh that state.", "The rest of the states lies in shells that aren't named, such as most elements' outer s, or in no orbital, as between the atoms."], "caution": "Some of these results are doubtful; see the notes after them.", "structure": {"cell": {"a": 6.022, "b": 9.842, "c": 10.939, "alpha": 83.42, "beta": 75.35, "gamma": 77.08}, "sites": [["C", "2i", -0.0107, 0.3975, 0.3098], ["C", "2i", 0.0491, 0.2904, 0.3988], ["C", "2i", 0.1077, 0.5075, 0.2891], ["C", "2i", 0.2145, 0.1137, 0.0829], ["C", "2i", 0.2792, 0.5052, 0.3538], ["C", "2i", 0.2949, 0.001, 0.1596], ["C", "2i", 0.3277, 0.2255, 0.0588], ["C", "2i", 0.3284, 0.3929, 0.4381], ["C", "2i", 0.4167, 0.8802, 0.8087], ["C", "2i", 0.4225, 0.1184, 0.7041], ["C", "2i", 0.4796, 0.0027, 0.2153], ["C", "2i", 0.4868, 0.769, 0.8895], ["H", "2i", 0.0637, 0.593, 0.2224], ["H", "2i", 0.0688, 0.115, 0.0415], ["H", "2i", 0.2086, 0.5321, 0.8076], ["H", "2i", 0.2793, 0.877, 0.7623], ["H", "2i", 0.2992, 0.1623, 0.5532], ["H", "2i", 0.3742, 0.5896, 0.3371], ["H", "2i", 0.4041, 0.6794, 0.9103], ["H", "2i", 0.4618, 0.3839, 0.4906], ["O", "2i", 0.044, 0.3539, 0.9617], ["O", "2i", 0.1759, 0.6127, 0.7492], ["O", "2i", 0.3685, 0.0777, 0.6076], ["O", "2i", 0.3691, 0.4258, 0.9309], ["O", "2i", 0.3925, 0.2392, 0.7308], ["N", "2i", 0.2133, 0.2878, 0.4598], ["N", "2i", 0.2412, 0.3429, 0.9782], ["Cl", "2i", 0.1006, 0.845, 0.5665], ["Cl", "2i", 0.1506, 0.8632, 0.1879]], "relaxed_in": "r²SCAN+rVV10", "starting_structure": "a measured one from the Crystallography Open Database"}, "values": {"filled_shells": {"C 2p": {"electrons_per_atom": 2.6, "centre_eV": -5.5, "lower_mark_eV": -10.1, "upper_mark_eV": -1.5}, "H 1s": {"electrons_per_atom": 0.6, "centre_eV": -6.64, "lower_mark_eV": -10.8, "upper_mark_eV": -3.8}, "O 2p": {"electrons_per_atom": 4.5, "centre_eV": -4.44, "lower_mark_eV": -9.1, "upper_mark_eV": -1.6}, "N 2p": {"electrons_per_atom": 2.7, "centre_eV": -6.09, "lower_mark_eV": -10.0, "upper_mark_eV": -1.6}, "Cl 3p": {"electrons_per_atom": 5.0, "centre_eV": -3.46, "lower_mark_eV": -6.8, "upper_mark_eV": -1.6}}, "shares_within_0.3_eV_of_the_valence_band_top_percent": {"C 2p": 66, "O 2p": 21, "Cl 3p": 12, "the rest": 1}, "shares_within_0.3_eV_of_the_conduction_band_bottom_percent": {"O 2p": 42, "C 2p": 30, "N 2p": 24, "the rest": 3}, "shares_of_the_highest_filled_state_percent": {"C 2p": 65, "O 2p": 21, "Cl 3p": 12, "the rest": 1}, "shares_of_the_lowest_empty_state_percent": {"O 2p": 42, "C 2p": 29, "N 2p": 26, "the rest": 3}}, "ground_state": {"method": "r²SCAN+rVV10", "program": "our DFT code", "energy_above_hull_meV_per_atom": 381, "magnetic_order": "none"}, "notes_on_the_results": {"notes": ["What a shell has below the lowest energy that is counted, as in the 2s bands of N, O and F, is left out, so its count can be short. That limit may run through a band here, so the marks and centres of C 2p, H 1s and N 2p may depend on it.", "The remaining notes are on the crystal's structure and ground state.", "Its volume ends 5% smaller than in the measured structure from which it began. The calculation leaves out thermal and zero-point expansion.", "In our tests on crystals of molecules, so narrow a gap in r²SCAN+rVV10 was typically 25 to 40% narrower than HSE06's, which may itself be too narrow."]}, "run_times": {"this_property": ["Our DFT code, r²SCAN+rVV10 single point with density of states (58 atoms, 45 k-points, 360-point k-mesh for the density of states): 1.9 min on 16 vCPUs (AMD EPYC)."]}}